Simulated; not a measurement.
{"formula": "Cs2Rb3Br3F2", "space_group": "I4/mmm", "property": "band gap", "method": {"name": "HSE06, without phonons or spin–orbit coupling, but for the values that name the coupling", "program": "dft"}, "notes": ["The change that spin–orbit coupling makes to the gap is from HSE06 made self-consistent with it."], "structure": {"cell": {"a": 5.189, "c": 27.71}, "sites": [["Cs", "4d", 0, 0.5, 0.25], ["Rb", "2a", 0, 0, 0], ["Rb", "4e", 0, 0, 0.3807], ["Br", "2b", 0, 0, 0.5], ["Br", "4e", 0, 0, 0.1296], ["F", "4e", 0, 0, 0.2882]], "relaxed_in": "r²SCAN+rVV10", "starting_structure": "a calculated one from the Alexandria database"}, "values": {"band_gap_eV": 5.23, "gap_type": "direct", "valence_top_at": "Γ", "conduction_bottom_at": "Γ", "least_direct_gap_eV": 5.23, "band_gap_with_spin_orbit_eV": 5.07, "least_direct_gap_with_spin_orbit_eV": 5.07}, "ground_state": {"method": "r²SCAN+rVV10", "program": "dft", "energy_above_hull_meV_per_atom": 83, "band_gap_eV": 4.57, "magnetic_order": "none"}, "notes_on_the_results": {"on_the_method": {"known_error": "In our tests on ten ionic halides to which it gave 4 to 6 eV, HSE06 was 1.1 to 2.6 eV narrower than the measured band gap."}}, "run_times": {"this_property": ["HSE06 single point with band energies (10 atoms, 25 k-points, bands at 4 k-points): 8 s on 16 vCPUs (AMD EPYC).", "r²SCAN+SOC single point with band energies (10 atoms, 25 k-points, with a search for the band edges over many further k-points): 38 s on 16 vCPUs (Intel Xeon).", "HSE06+SOC single point (10 atoms, 25 k-points): 59 s on 16 vCPUs (Intel Xeon).", "r²SCAN single point, 2 runs (10 atoms): 10 s (25 k-points) and 14 s (100 k-points) on 4 vCPUs (Intel Xeon).", "r²SCAN single point with band energies, 2 runs (10 atoms, 25 k-points): 13 s (bands at 3 k-points) and 16 s (bands at 29 k-points) on 4 vCPUs (Intel Xeon).", "Together these used 32 vCPU-minutes."]}}